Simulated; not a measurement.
{"material": "amorphous SiO₂/largely crystalline HfO₂ with an oxide layer of Sm", "family": "dipole layers between amorphous silica and largely crystalline hafnia", "design": {"dopant": "Sm", "codopant": null, "share": 50}, "added_cations_1e14_per_cm2": {"Sm": 7.26}, "method": "Learned potentials made this structure. NEP89 quenched the two films, and PET-MAD relaxed them, and then, with every mass set to 25 u, melted the middle of the stack at 5000 K, held it at 3200 K for 4.5 ps, cooled it to 1400 K in 9 ps and then to 100 K, and relaxed it. r²SCAN in our DFT code at 500 eV (PAW, Γ point, dipole correction) then relaxed it for up to 12 steps, towards 0.12 eV/Å. Atoms tagged 0 stayed where the potentials put them, and those tagged 2 moved as one body. The undoped stacks' and crystalline oxides' values were calculated beforehand in our DFT code, with the same PAW files. A threshold shift is the vacuum step of a blank, which is the same stack with a layer of HfO₂, less this stack's. The learned potential is poor for open 4f shells, so it melted Y in place of Sm, and only the DFT relaxation tells the two apart. There Sm is trivalent, with its 4f electrons held in the core, so their levels are left out of the gap.", "check_against_measurements": "This method missed its check: for six elements, differences between mean shifts were 0.32 V off, where 0.25 was allowed and predicting no change gives 0.44. That supports a large change's direction, and not its size. The other quantities are unchecked. No measured shift was compared for Sm.", "limits": "There is no silicon channel, gate metal or fixed charge, and the layer was put at the interface by hand. The potentials have no explicit long-range electrostatics. PET-MAD's energies favour large dipoles more than r²SCAN's do, so it probably exaggerates differences between layers. The slab's free faces can set its gap. The melt's height is fixed by an assumed volume for each oxide, which the added thickness mostly repeats.", "note": "This is one small glass. Its step scatters from glass to glass by 0.6 to 1.2 V, depending on the layer, so only the mean of many is a prediction. A state's shares are as our DFT code divides it among the atoms, and another division would give other shares.", "caution": "Some of these results are doubtful; see the notes after them.", "zero_of_the_shifts": "The blank only adds HfO₂ to HfO₂, which should shift nothing, yet its vacuum step lies 0.26 ± 0.05 V from that of the stack with no layer, for an unknown cause. So the zero of these shifts is unsure by about that much, and those from the blank were mostly more negative than the measured ones.", "threshold_shift_of_all_cells_V": {"mean": -0.612, "standard_error": 0.08, "cells": 127, "mean_from_the_stack_with_no_layer": -0.344}, "r2SCAN": {"vacuum_step_hafnia_less_silica_eV": -2.018, "slab_gap_eV": 3.714, "highest_filled_state_shares": {"O": 0.95, "Si": 0.03, "Hf": 0.0, "Sm": 0.01}, "lowest_empty_state_shares": {"O": 0.43, "Si": 0.0, "Hf": 0.56, "Sm": 0.02}, "threshold_shift_V": 0.344, "largest_force_left_eV_per_angstrom": 0.069, "dopants": {"Sm": {"effective_coordination_number": 5.46, "oxygen_bond_angstrom": 2.342, "share_of_its_oxygens_on_Si": 0.3, "share_of_its_oxygens_on_Hf": 0.76}}, "Si_O_Si_bridges": 44, "oxygens_on_one_Si": 8, "O_O_bonds": 0}, "structure_from_the_learned_potentials": {"cell_angstrom": [10.5, 10.5, 30.0], "elements": "O O O Si O O O Si Si Si O O O O Si O O O O O O O O O O Si Si O O O Si Si O Si O O Si O O O Si Si Si O Si O O Si O O O O O O O O Si O Si O O Si Si O Si O Si Si O Si O O O Hf O O Hf O O Hf O O O Hf O O Hf Hf Hf O O Hf Hf O O O Hf Hf O O O O O O O Hf O Hf Hf Hf O O O O O O O Hf O O Hf O O Hf O Hf O O O Hf Hf O Hf O O O O O O O O Hf Hf O O Sm O Sm Sm O O Sm O Sm O Sm O O Sm O O O Sm O", "tags": "10011101101011011000001010011010111000100000101001110010001011000011011122122111111212222111221121222212211112121222111122112111111121211222212111111111111111111111", "positions_angstrom": [[5.785, 1.124, 11.664], [8.244, 7.063, 5.5], [1.873, 1.411, 7.319], [5.188, 0.1, 12.777], [4.063, 6.365, 16.346], [2.538, 6.245, 10.402], [1.326, 9.439, 7.588], [6.801, 6.345, 11.157], [9.662, 2.611, 9.949], [7.905, 9.722, 8.795], [9.312, 4.001, 13.936], [9.821, 8.393, 6.778], [5.648, 7.504, 10.759], [1.282, 2.223, 13.822], [4.308, 3.884, 6.708], [1.127, 0.148, 12.15], [5.964, 3.182, 10.218], [9.495, 9.501, 9.125], [7.973, 9.884, 5.584], [5.726, 4.216, 5.985], [7.394, 2.097, 5.852], [3.8, 10.243, 7.813], [9.445, 5.669, 19.926], [7.485, 3.846, 7.901], [7.33, 5.698, 9.766], [7.238, 3.66, 6.289], [0.405, 1.994, 7.068], [7.891, 7.56, 11.589], [9.445, 6.083, 16.679], [1.698, 5.361, 8.055], [2.676, 5.113, 11.515], [2.68, 9.256, 8.436], [3.643, 3.966, 10.917], [2.328, 9.722, 11.618], [1.286, 4.615, 12.04], [7.784, 0.582, 7.914], [1.443, 4.853, 6.524], [3.001, 4.612, 6.014], [7.219, 2.863, 12.728], [8.394, 4.509, 5.51], [8.338, 4.94, 8.759], [3.43, 1.327, 7.709], [1.965, 6.646, 8.994], [0.536, 7.417, 9.051], [6.702, 8.646, 11.285], [4.382, 4.26, 8.312], [9.393, 4.196, 9.749], [0.031, 8.687, 8.181], [7.431, 8.528, 7.757], [2.399, 9.649, 10.004], [1.992, 8.263, 12.254], [3.712, 10.242, 12.243], [0.649, 3.451, 6.432], [0.347, 5.81, 5.721], [7.051, 9.742, 10.144], [4.195, 2.248, 6.621], [9.213, 5.822, 6.036], [9.158, 5.789, 7.663], [6.835, 2.27, 11.232], [9.852, 1.128, 6.188], [3.294, 5.974, 12.838], [0.481, 1.571, 12.535], [8.248, 0.815, 6.361], [3.086, 7.684, 8.375], [8.273, 8.459, 6.341], [10.147, 2.132, 8.464], [2.534, 7.337, 13.435], [4.446, 3.326, 9.659], [3.798, 1.894, 9.181], [8.554, 2.637, 13.674], [0.289, 2.312, 11.075], [6.311, 5.532, 12.433], [9.144, 0.997, 22.224], [5.22, 9.834, 22.925], [1.752, 6.25, 20.859], [3.946, 2.691, 24.123], [5.419, 6.154, 22.612], [3.47, 2.388, 19.901], [9.509, 7.779, 21.73], [3.298, 4.997, 20.03], [6.916, 7.475, 15.891], [10.325, 2.467, 16.798], [3.64, 2.335, 16.894], [2.84, 7.716, 23.869], [8.372, 3.805, 18.138], [1.052, 4.367, 22.43], [5.313, 2.621, 22.582], [7.773, 0.954, 23.761], [0.382, 6.363, 22.412], [0.668, 2.197, 20.739], [8.642, 9.655, 20.441], [7.073, 0.522, 20.265], [2.599, 4.37, 23.732], [3.4, 9.671, 24.318], [8.816, 3.781, 21.862], [7.175, 6.811, 21.52], [10.481, 2.565, 22.689], [3.195, 8.219, 16.204], [6.019, 8.102, 23.414], [6.868, 5.942, 24.11], [3.806, 4.274, 22.087], [6.334, 4.34, 22.205], [7.09, 5.927, 19.01], [8.734, 9.475, 23.723], [1.145, 8.312, 22.96], [3.408, 4.531, 16.745], [1.551, 4.296, 16.112], [4.954, 2.299, 18.535], [8.359, 7.48, 19.882], [7.994, 7.576, 23.284], [8.887, 10.321, 16.928], [9.142, 2.624, 24.242], [1.188, 0.696, 18.342], [1.468, 2.7, 24.295], [1.57, 6.125, 24.173], [1.124, 0.708, 22.754], [0.726, 9.779, 20.427], [9.886, 10.298, 18.817], [5.609, 0.327, 18.964], [4.03, 6.864, 19.61], [10.231, 9.804, 22.161], [3.873, 7.744, 22.211], [1.359, 6.951, 14.516], [7.862, 4.33, 20.039], [6.157, 0.011, 24.5], [8.426, 1.98, 17.042], [1.692, 9.66, 15.862], [2.078, 4.693, 18.589], [8.536, 1.288, 19.032], [4.934, 8.716, 19.393], [2.077, 0.989, 20.144], [4.664, 4.327, 18.519], [7.906, 4.268, 23.608], [3.211, 9.627, 19.769], [6.437, 0.893, 22.196], [6.991, 8.491, 18.631], [5.934, 9.348, 21.022], [6.667, 2.706, 24.091], [9.298, 6.0, 23.62], [3.823, 0.895, 22.247], [4.024, 5.982, 24.131], [7.464, 5.884, 16.95], [2.699, 1.09, 23.893], [6.444, 2.622, 20.15], [4.165, 4.141, 14.879], [6.689, 9.457, 16.71], [6.193, 9.32, 12.662], [1.77, 7.954, 19.562], [1.653, 1.418, 16.105], [8.241, 1.939, 10.466], [3.795, 7.981, 14.258], [5.665, 2.584, 15.079], [6.61, 4.666, 15.735], [0.821, 4.525, 14.065], [1.762, 7.466, 17.425], [0.065, 8.029, 16.276], [4.598, 9.043, 17.293], [5.196, 0.615, 14.298], [0.068, 4.49, 17.798], [7.908, 2.062, 15.059], [9.446, 1.409, 13.082], [9.945, 8.266, 18.558], [5.308, 5.997, 14.321], [6.358, 1.857, 17.053]]}, "structure_after_r2SCAN": {"cell_angstrom": [10.5, 10.5, 30.0], "elements": "O O O Si O O O Si Si Si O O O O Si O O O O O O O O O O Si Si O O O Si Si O Si O O Si O O O Si Si Si O Si O O Si O O O O O O O O Si O Si O O Si Si O Si O Si Si O Si O O O Hf O O Hf O O Hf O O O Hf O O Hf Hf Hf O O Hf Hf O O O Hf Hf O O O O O O O Hf O Hf Hf Hf O O O O O O O Hf O O Hf O O Hf O Hf O O O Hf Hf O Hf O O O O O O O O Hf Hf O O Sm O Sm Sm O O Sm O Sm O Sm O O Sm O O O Sm O", "tags": "10011101101011011000001010011010111000100000101001110010001011000011011122122111111212222111221121222212211112121222111122112111111121211222212111111111111111111111", "positions_angstrom": [[5.8, 1.066, 11.745], [8.244, 7.063, 5.5], [1.873, 1.411, 7.319], [5.19, -0.012, 12.8], [4.004, 6.402, 16.224], [2.61, 6.219, 10.353], [1.326, 9.439, 7.588], [6.768, 6.311, 11.059], [9.631, 2.594, 9.927], [7.905, 9.722, 8.795], [9.25, 3.996, 13.824], [9.821, 8.393, 6.778], [5.626, 7.487, 10.685], [1.268, 2.266, 13.7], [4.308, 3.884, 6.708], [1.104, 0.124, 12.136], [5.961, 3.104, 10.195], [9.495, 9.501, 9.125], [7.973, 9.884, 5.584], [5.726, 4.216, 5.985], [7.394, 2.097, 5.852], [3.8, 10.243, 7.813], [9.408, 5.651, 19.809], [7.485, 3.846, 7.901], [7.284, 5.732, 9.656], [7.238, 3.66, 6.289], [0.405, 1.994, 7.068], [7.868, 7.504, 11.532], [9.415, 6.063, 16.419], [1.698, 5.361, 8.055], [2.665, 5.073, 11.45], [2.68, 9.256, 8.436], [3.669, 3.928, 10.922], [2.326, 9.753, 11.576], [1.245, 4.586, 11.883], [7.784, 0.582, 7.914], [1.443, 4.853, 6.524], [3.001, 4.612, 6.014], [7.196, 2.841, 12.69], [8.394, 4.509, 5.51], [8.338, 4.94, 8.759], [3.43, 1.327, 7.709], [1.965, 6.646, 8.994], [0.536, 7.417, 9.051], [6.695, 8.598, 11.227], [4.382, 4.26, 8.312], [9.341, 4.184, 9.785], [0.031, 8.687, 8.181], [7.431, 8.528, 7.757], [2.41, 9.733, 9.974], [2.014, 8.248, 12.077], [3.688, 10.267, 12.268], [0.649, 3.451, 6.432], [0.347, 5.81, 5.721], [7.049, 9.74, 10.145], [4.195, 2.248, 6.621], [9.213, 5.822, 6.036], [9.158, 5.789, 7.663], [6.823, 2.208, 11.216], [9.852, 1.128, 6.188], [3.223, 5.952, 12.778], [0.464, 1.562, 12.469], [8.248, 0.815, 6.361], [3.086, 7.684, 8.375], [8.273, 8.459, 6.341], [10.147, 2.132, 8.464], [2.517, 7.362, 13.298], [4.452, 3.313, 9.646], [3.798, 1.894, 9.181], [8.545, 2.606, 13.606], [0.278, 2.281, 11.018], [6.284, 5.424, 12.267], [9.09, 0.92, 22.053], [5.166, 9.756, 22.754], [1.769, 6.13, 20.768], [3.893, 2.614, 23.951], [5.366, 6.077, 22.441], [3.407, 2.389, 19.673], [9.457, 7.718, 21.563], [3.33, 4.945, 19.877], [6.902, 7.508, 15.688], [10.286, 2.509, 16.708], [3.756, 2.372, 16.697], [2.786, 7.639, 23.698], [8.29, 3.77, 18.07], [0.998, 4.29, 22.258], [5.26, 2.544, 22.411], [7.72, 0.877, 23.589], [0.328, 6.286, 22.241], [0.646, 2.123, 20.582], [8.619, 9.608, 20.305], [7.026, 0.448, 20.095], [2.546, 4.292, 23.56], [3.347, 9.594, 24.146], [8.765, 3.726, 21.692], [7.135, 6.683, 21.34], [10.428, 2.488, 22.518], [3.086, 8.228, 16.056], [5.965, 8.025, 23.243], [6.814, 5.864, 23.938], [3.752, 4.197, 21.915], [6.28, 4.262, 22.034], [7.102, 6.01, 18.79], [8.68, 9.398, 23.551], [1.092, 8.234, 22.788], [3.446, 4.547, 16.612], [1.605, 4.17, 16.005], [4.978, 2.283, 18.396], [8.31, 7.513, 19.71], [7.941, 7.498, 23.112], [8.987, 10.295, 16.742], [9.089, 2.547, 24.071], [1.175, 0.646, 18.197], [1.415, 2.622, 24.123], [1.516, 6.048, 24.002], [1.07, 0.631, 22.583], [0.686, 9.746, 20.27], [9.869, 10.258, 18.669], [5.491, 0.322, 18.868], [4.064, 6.815, 19.488], [10.177, 9.727, 21.99], [3.82, 7.667, 22.04], [1.325, 7.034, 14.361], [7.774, 4.39, 19.927], [6.104, -0.066, 24.329], [8.424, 1.992, 16.958], [1.664, 9.692, 15.653], [2.139, 4.859, 18.397], [8.493, 1.205, 18.873], [4.915, 8.675, 19.216], [2.072, 0.927, 19.99], [4.724, 4.319, 18.391], [7.852, 4.19, 23.436], [3.196, 9.581, 19.653], [6.383, 0.815, 22.024], [6.958, 8.624, 18.469], [5.926, 9.255, 20.866], [6.614, 2.629, 23.919], [9.244, 5.923, 23.448], [3.77, 0.817, 22.075], [3.971, 5.905, 23.96], [7.453, 5.934, 16.752], [2.645, 1.013, 23.722], [6.424, 2.567, 20.011], [4.133, 4.206, 14.716], [6.547, 9.641, 16.417], [6.164, 9.2, 12.624], [1.734, 7.858, 19.418], [1.667, 1.505, 15.946], [8.23, 1.887, 10.453], [3.762, 8.025, 14.115], [5.62, 2.575, 14.902], [6.583, 4.657, 15.629], [0.77, 4.654, 13.98], [1.629, 7.487, 17.207], [-0.119, 8.202, 16.023], [4.501, 9.029, 17.155], [5.279, 0.364, 14.37], [0.043, 4.564, 17.717], [7.921, 2.025, 14.984], [9.435, 1.376, 13.026], [9.861, 8.217, 18.421], [5.322, 6.089, 14.173], [6.359, 1.719, 16.915]]}, "notes_on_the_results": {"known_limit": "Where our DFT code holds a lanthanide's 4f shell in the core, it uses pslibrary's PAW files with an added f projector. That projector was set by agreement with VASP, so a repeat in VASP isn't wholly independent. "}, "run_times": ["melt and quench of 2 cells with the learned potential PET-MAD, 64 runs (164 atoms): 2,172 to 5,386 s each on 4 vCPUs (AMD EPYC, Intel Xeon).", "r²SCAN relaxation in our DFT code, 128 runs (164 atoms): 154 to 1,190 s each on 16 vCPUs (AMD EPYC, Intel Xeon).", "HSE06 single point in our DFT code, 4 runs (164 atoms): 457 to 624 s each on 16 vCPUs (AMD EPYC)."]}